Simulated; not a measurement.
{"subject": "A step of wet etching: the Ge–Ge bond of GeH(GeH₃)(OH)–GeH₃, attacked in water by peracetic acid, as an oxidant, with 3 further water molecules", "context": "The cluster is a free molecule that stands for one site of germanium, with no lattice to hold it. The etchant is met in mixtures of HF, H₂O₂ and acetic acid. Clusters and etchants are crossed systematically, so this needn't be a workable etch, and one step's rate isn't a film's etch rate.", "cluster_smiles": "[OH][GeH:1]([GeH3])[GeH3:2]", "etchant_smiles": "[OH:3][O:4]C(C)=O", "numbered_atoms": "1 is the centre, 2 leaves it, and 3 or an atom like it attacks, and parts from 4. Protons on N, O, S and halogens are free to move, so the names are of the starting forms.", "total_charge": 0, "method": {"search": "A learned potential (OrbMol-v2), with a correction for the solvent that we fitted to DFT, searched at random for the complexes, intermediates and saddles, with protons passing directly or by way of the other molecules. It kept only paths on which the named etchant breaks the named bond, though a water may bind the centre too, and which leave the cluster's other bonds whole. So an attack by another of the molecules, on another bond or on a capping group may be faster. Most of that search ran on a quicker network that we taught to copy the potential, which then refined the lowest. All structures are closed shells, so no path by way of radicals, or of the solid's own electrons and holes, was searched.", "structures_and_vibrations": "B3LYP-D4 in PySCF, in a C-PCM continuum of water with SMD's radii (but at least 2 Å for metals), then converged the lowest candidates, followed each saddle downhill to both its ends by relaxations in short steps, and gave the vibrations, by differences of its forces. Its basis is def2-SVP on H to F, and def2-TZVP on heavier atoms without the main groups' f functions, with diffuse functions on N, chalcogens and halogens. Every structure, vibration and energy here is from DFT or beyond. ", "energies": "Final energies are single points by PySCF, in the def2-TZVPD basis with density fitting, in SMD's continuum of water at 25 °C, with SMD18's radii for Br and I and at least 2 Å for each metal. Elements past Kr have def2's scalar-relativistic core potentials, and there is no other relativity, no spin–orbit coupling and no counterpoise correction. The second continuum is C-PCM, with 1.2 times the van der Waals radii (1.32 Å for H, and at least 2.4 Å for metals) and no surface tensions. The values in a vacuum are on the same structures. There most ions with two or more negative charges don't bind their last electrons, which only the basis holds in. CCSD(T) is a composite estimate of its basis limit in a vacuum, with ωB97M-V's solvation energy added: Hartree–Fock in quadruple zeta, MP2's correlation extrapolated from triple and quadruple zeta (both by PySCF), and Psi4's DLPNO-CCSD(T) less its local MP2 in triple zeta, with its normal cut-offs, but for a tight one on pairs and looser ones on triples. The bases are jun-cc-pV(n+d)Z for H, B to F and Al to Cl, cc-pwCVnZ for the d block, and aug-cc-pwCVnZ less its highest diffuse shell for the heavier p block, with core potentials from Cu on. The d block's outer cores and the heavier p block's d shells are correlated, and other cores are frozen. On 14 small reactions of ours, the local approximation was 0.014 eV (0.6% of their mean size) from canonical CCSD(T) on average, and at most 0.04 eV (3%), and bound every complex a little too weakly.", "charges_and_bond_orders": "Charges, Wiberg's bond orders (both in intrinsic atomic orbitals) and frontier levels are ωB97M-V's in SMD. Atoms are numbered by their lines in that point's own structure, and angles are in degrees.", "free_energies": "A free energy adds to each method's energy the zero-point and thermal terms of a rigid rotor and harmonic oscillator, with Grimme's free-rotor entropy for soft modes, at 1 mol/L. Each state is the lowest arrangement that was found for it, with no symmetry number or entropy of conformers, so values are for one bond. Changes of conformer and of hydrogen bonds, the moves of protons away from an intermediate's centre or within the reactants' and products' complexes, and a metal's uptake of water are all taken to be fast.", "barriers_and_rates": "The barrier is the largest rise in free energy along the path, from the separate reactants, their complex, or any intermediate that is reached before that rise's top. B3LYP-D4, with estimated thermal terms, judges which minima off the path are so reached. But where such a minimum seemed deep enough to raise the barrier, and its way in lay within about 30 kJ/mol of that top, ωB97M-V at 25 °C settles it for all methods. Every method's barrier is along the path that is lowest by ωB97M-V, which needn't be its own lowest. Rates are Eyring's, with no tunnelling or recrossing. The continuum is that of pure water at 25 °C at every temperature, which is a rough stand-in for a hot or concentrated bath, and its own entropy is counted in the energy. Bringing molecules together costs a gas's entropy here, so a barrier from the separate reactants probably grows too fast with temperature, by roughly 15 kJ/mol in 100 K, and these rates give no reliable activation energy."}, "known_errors": "These calculations missed their check against measurements, in every method. On 31 measured rates of molecules in water, ωB97M-V's barriers are 13 kJ/mol (17%) off on average, which is over a hundredfold in rate. It orders 49 of 53 clearly different pairs of molecules' rates rightly, but its differences are about as far off as the measured ones are large. Against 19 etch rates of Si, Ge and their compounds, each taken as one site's barrier, it's 27 kJ/mol (30%) off, and orders only 16 of 21 clear pairs rightly, so it doesn't predict selectivities. Its 22 activation energies are 30 kJ/mol (51%) too low on average. No molecule tested an oxidation, fluoride's attack on Si, or any bond of Si or Ge but Si–O, and nothing tested HfO₂, ZrO₂, a low-k film or any III–V compound but AlN. For bonds of Ge, ωB97M-V rightly makes SiGe slower than Si in TMAH, but with a barrier 40 kJ/mol (46%) too high. That of Ge in H₂O₂ is 57 (83%) too high, which wrongly makes it slower than Si there, though it really etches far faster. In our oxidations by peroxides, ωB97M-V is on average 14 kJ/mol (about 12% of the barrier) above CCSD(T) at 100 highest saddles whose O–O is over 1.7 Å, by up to 49, but on average level with it at 292 shorter ones. So a barrier with a long O–O is probably too high, and its choice between two mechanisms with unlike O–O lengths is unreliable. The products' complex is the lowest oxidised form that was found, which may lie further steps beyond the last saddle. In our own tests, three new searches in place of the one, with an earlier and less thorough way of following them up, moved 102 barriers by 4 kJ/mol (6%) on average, 13 of them by over 10, and by at most 26. Converging and vibrating the structures again in a triple-zeta basis on every atom moved 21 smaller cases' barriers by 1.2 kJ/mol (1.4%) on average, and by at most 4. The forces leave out the grid's response. Adding it, on a finer grid, moved 34 structures' free energies by 0.3 kJ/mol on average (0.4% of a typical barrier), and by at most 3.", "separate_reactants": {"about": "The zero of every level is the cluster alone at 1 mol/L, and the etchant together with its waters at 1 mol/L, each in the continuum.", "cluster": {"centre": "Ge2", "centre's_charge": 0.59, "centre's_neighbours": [{"atoms": "Ge2–Ge4", "group": "GeH₃, which leaves", "length_ang": 2.443, "bond_order": 0.96, "charge": 0.25}, {"atoms": "Ge2–O1", "group": "OH", "length_ang": 1.845, "bond_order": 0.73, "charge": -0.89, "hydrogen_bonds_accepted": 0, "angle_from_the_leaving_atom": 108}, {"atoms": "Ge2–Ge3", "group": "GeH₃", "length_ang": 2.444, "bond_order": 0.96, "charge": 0.25, "angle_from_the_leaving_atom": 114}, {"atoms": "Ge2–H6", "group": "H", "length_ang": 1.544, "bond_order": 0.95, "charge": -0.09, "angle_from_the_leaving_atom": 112}], "highest_filled_eV": -9.004, "lowest_empty_eV": 1.026}, "etchant_with_its_waters": {"molecules": "C₂H₄O₃ + 3 H₂O", "highest_filled_eV": -11.032}}, "mechanism": "oxidation in several steps", "lowest_path_found": [{"point": "the reactants' complex", "molecules": "C₂H₄O₃ + Ge₃H₈O + 3 H₂O", "free_energy_at_25_C_kJ_per_mol": {"ωB97M-V": 12.4, "PBE0-D3(BJ)": 11.7, "r²SCAN-D4": 14.6, "LC-ωPBE-D3(BJ)": 10.5, "ωB97M-V in C-PCM": 24.9}, "energy_without_thermal_terms_by_ωB97M-V_kJ_per_mol": -42.0, "centre": "Ge2", "centre's_charge": 0.55, "centre's_neighbours": [{"atoms": "Ge2–Ge4", "group": "GeH₃, which leaves", "length_ang": 2.44, "bond_order": 0.98, "charge": 0.28}, {"atoms": "Ge2–O1", "group": "OH", "length_ang": 1.857, "bond_order": 0.7, "charge": -0.8, "hydrogen_bonds_accepted": 2, "angle_from_the_leaving_atom": 103}, {"atoms": "Ge2–Ge3", "group": "GeH₃", "length_ang": 2.444, "bond_order": 0.96, "charge": 0.27, "angle_from_the_leaving_atom": 117}, {"atoms": "Ge2–H14", "group": "H", "length_ang": 1.549, "bond_order": 0.94, "charge": -0.09, "angle_from_the_leaving_atom": 112}]}, {"point": "saddle 1", "what": "Between the two ends of its descents, Ge2–O5 forms, H26 moves from O5 to O10 and H28 moves from O10 to O11.", "unstable_mode_per_cm": "87i", "that_mode_mostly_changes": ["O10–H28", "O11–H28"], "free_energy_at_25_C_kJ_per_mol": {"ωB97M-V": 79.7, "PBE0-D3(BJ)": 75.1, "r²SCAN-D4": 66.2, "LC-ωPBE-D3(BJ)": 77.1, "ωB97M-V in C-PCM": 92.5}, "energy_without_thermal_terms_by_ωB97M-V_kJ_per_mol": 22.0, "centre": "Ge2", "centre's_charge": 0.56, "centre's_neighbours": [{"atoms": "Ge2–Ge4", "group": "GeH₃, which leaves", "length_ang": 2.437, "bond_order": 0.96, "charge": 0.26}, {"atoms": "Ge2–O1", "group": "OH", "length_ang": 1.943, "bond_order": 0.55, "charge": -0.88, "hydrogen_bonds_accepted": 1, "angle_from_the_leaving_atom": 102}, {"atoms": "Ge2–Ge3", "group": "GeH₃", "length_ang": 2.443, "bond_order": 0.96, "charge": 0.24, "angle_from_the_leaving_atom": 117}, {"atoms": "Ge2–O5", "group": "O(O)", "length_ang": 2.36, "bond_order": 0.22, "charge": -0.54, "hydrogen_bonds_accepted": 1, "angle_from_the_leaving_atom": 89}, {"atoms": "Ge2–H14", "group": "H", "length_ang": 1.538, "bond_order": 0.93, "charge": -0.09, "angle_from_the_leaving_atom": 118}], "other_changing_bonds": [{"atoms": "O5–H26", "length_ang": 1.541, "bond_order": 0.19}, {"atoms": "O10–H26", "length_ang": 1.029, "bond_order": 0.66}, {"atoms": "O10–H28", "length_ang": 1.352, "bond_order": 0.3}, {"atoms": "O11–H28", "length_ang": 1.105, "bond_order": 0.53}]}, {"point": "intermediate 1", "what": "an adduct", "molecules": "Ge₃C₂H₁₁O₄⁻ + H₃O⁺ + 2 H₂O", "free_energy_at_25_C_kJ_per_mol": {"ωB97M-V": 79.2, "PBE0-D3(BJ)": 75.8, "r²SCAN-D4": 66.7, "LC-ωPBE-D3(BJ)": 77.1, "ωB97M-V in C-PCM": 92.3}, "energy_without_thermal_terms_by_ωB97M-V_kJ_per_mol": 20.9, "centre": "Ge2", "centre's_charge": 0.56, "centre's_neighbours": [{"atoms": "Ge2–Ge4", "group": "GeH₃, which leaves", "length_ang": 2.437, "bond_order": 0.96, "charge": 0.26}, {"atoms": "Ge2–O1", "group": "OH", "length_ang": 1.948, "bond_order": 0.55, "charge": -0.88, "hydrogen_bonds_accepted": 1, "angle_from_the_leaving_atom": 101}, {"atoms": "Ge2–Ge3", "group": "GeH₃", "length_ang": 2.447, "bond_order": 0.95, "charge": 0.24, "angle_from_the_leaving_atom": 116}, {"atoms": "Ge2–O5", "group": "O(O)", "length_ang": 2.326, "bond_order": 0.23, "charge": -0.54, "hydrogen_bonds_accepted": 1, "angle_from_the_leaving_atom": 88}, {"atoms": "Ge2–H14", "group": "H", "length_ang": 1.538, "bond_order": 0.93, "charge": -0.1, "angle_from_the_leaving_atom": 118}]}, {"point": "saddle 2", "what": "Between the two ends of its descents, H27 moves from O11 to O12 and H30 moves from O12 to O1.", "unstable_mode_per_cm": "329i", "that_mode_mostly_changes": ["O12–H27", "O11–H27"], "free_energy_at_25_C_kJ_per_mol": {"ωB97M-V": 78.0, "PBE0-D3(BJ)": 73.8, "r²SCAN-D4": 63.8, "LC-ωPBE-D3(BJ)": 75.6, "ωB97M-V in C-PCM": 89.4}, "energy_without_thermal_terms_by_ωB97M-V_kJ_per_mol": 21.6, "note": "By ωB97M-V, with the thermal terms, it lies under a neighbouring minimum, and so is no barrier from that side.", "centre": "Ge2", "centre's_charge": 0.56, "centre's_neighbours": [{"atoms": "Ge2–Ge4", "group": "GeH₃, which leaves", "length_ang": 2.437, "bond_order": 0.96, "charge": 0.26}, {"atoms": "Ge2–O1", "group": "OH", "length_ang": 1.974, "bond_order": 0.51, "charge": -0.87, "hydrogen_bonds_accepted": 1, "angle_from_the_leaving_atom": 100}, {"atoms": "Ge2–Ge3", "group": "GeH₃", "length_ang": 2.448, "bond_order": 0.95, "charge": 0.24, "angle_from_the_leaving_atom": 116}, {"atoms": "Ge2–O5", "group": "O(O)", "length_ang": 2.259, "bond_order": 0.27, "charge": -0.54, "hydrogen_bonds_accepted": 1, "angle_from_the_leaving_atom": 90}, {"atoms": "Ge2–H14", "group": "H", "length_ang": 1.539, "bond_order": 0.92, "charge": -0.1, "angle_from_the_leaving_atom": 119}], "other_changing_bonds": [{"atoms": "O1–H30", "length_ang": 1.522, "bond_order": 0.2}, {"atoms": "O11–H27", "length_ang": 1.137, "bond_order": 0.49}, {"atoms": "O12–H27", "length_ang": 1.298, "bond_order": 0.35}, {"atoms": "O12–H30", "length_ang": 1.034, "bond_order": 0.64}]}, {"point": "intermediate 2", "what": "an adduct", "molecules": "Ge₃C₂H₁₂O₄ + 3 H₂O", "free_energy_at_25_C_kJ_per_mol": {"ωB97M-V": 19.3, "PBE0-D3(BJ)": 26.1, "r²SCAN-D4": 22.5, "LC-ωPBE-D3(BJ)": 22.7, "ωB97M-V in C-PCM": 21.4}, "energy_without_thermal_terms_by_ωB97M-V_kJ_per_mol": -37.3, "centre": "Ge2", "centre's_charge": 0.52, "centre's_neighbours": [{"atoms": "Ge2–Ge4", "group": "GeH₃, which leaves", "length_ang": 2.438, "bond_order": 0.97, "charge": 0.29}, {"atoms": "Ge2–O1", "group": "OH₂", "length_ang": 2.528, "bond_order": 0.16, "charge": -0.76, "hydrogen_bonds_accepted": 0, "angle_from_the_leaving_atom": 85}, {"atoms": "Ge2–Ge3", "group": "GeH₃", "length_ang": 2.443, "bond_order": 0.97, "charge": 0.27, "angle_from_the_leaving_atom": 117}, {"atoms": "Ge2–O5", "group": "O(O)", "length_ang": 1.968, "bond_order": 0.52, "charge": -0.48, "hydrogen_bonds_accepted": 1, "angle_from_the_leaving_atom": 101}, {"atoms": "Ge2–H14", "group": "H", "length_ang": 1.535, "bond_order": 0.94, "charge": -0.07, "angle_from_the_leaving_atom": 119}]}, {"point": "saddle 3", "what": "Between the two ends of its descents, Ge4–O5 forms, Ge2–Ge4 breaks and O5–O6 breaks.", "unstable_mode_per_cm": "504i", "that_mode_mostly_changes": ["O5–O6", "Ge4–O5"], "free_energy_at_25_C_kJ_per_mol": {"ωB97M-V": 106.2, "PBE0-D3(BJ)": 93.6, "r²SCAN-D4": 62.1, "LC-ωPBE-D3(BJ)": 131.4, "ωB97M-V in C-PCM": 115.0}, "energy_without_thermal_terms_by_ωB97M-V_kJ_per_mol": 50.2, "centre": "Ge2", "centre's_charge": 0.66, "centre's_neighbours": [{"atoms": "Ge2–Ge4", "group": "GeH₃(O), which leaves", "length_ang": 2.581, "bond_order": 0.67, "charge": 0.34}, {"atoms": "Ge2–O1", "group": "OH₂", "length_ang": 2.171, "bond_order": 0.33, "charge": -0.72, "hydrogen_bonds_accepted": 0, "angle_from_the_leaving_atom": 91}, {"atoms": "Ge2–Ge3", "group": "GeH₃", "length_ang": 2.437, "bond_order": 0.95, "charge": 0.28, "angle_from_the_leaving_atom": 114}, {"atoms": "Ge2–O5", "group": "O(Ge)(O)", "length_ang": 1.89, "bond_order": 0.62, "charge": -0.54, "hydrogen_bonds_accepted": 0, "angle_from_the_leaving_atom": 63}, {"atoms": "Ge2–H14", "group": "H", "length_ang": 1.536, "bond_order": 0.93, "charge": -0.08, "angle_from_the_leaving_atom": 127}], "other_changing_bonds": [{"atoms": "Ge4–O5", "length_ang": 2.413, "bond_order": 0.25}, {"atoms": "O5–O6", "length_ang": 1.733, "bond_order": 0.61}]}, {"point": "the products' complex", "molecules": "Ge₃H₈O₂ + C₂H₄O₂ + 3 H₂O", "free_energy_at_25_C_kJ_per_mol": {"ωB97M-V": -358.7, "PBE0-D3(BJ)": -345.1, "r²SCAN-D4": -347.7, "LC-ωPBE-D3(BJ)": -359.9, "ωB97M-V in C-PCM": -346.3}, "energy_without_thermal_terms_by_ωB97M-V_kJ_per_mol": -424.1, "centre": "Ge2", "centre's_charge": 1.01, "centre's_neighbours": [{"atoms": "Ge2–Ge4", "group": "GeH₃(O), which leaves", "length_ang": 3.284, "bond_order": 0, "charge": 0.81}, {"atoms": "Ge2–O1", "group": "OH", "length_ang": 1.816, "bond_order": 0.76, "charge": -0.86, "hydrogen_bonds_accepted": 1}, {"atoms": "Ge2–Ge3", "group": "GeH₃", "length_ang": 2.43, "bond_order": 0.96, "charge": 0.29}, {"atoms": "Ge2–O5", "group": "O(Ge)", "length_ang": 1.823, "bond_order": 0.71, "charge": -0.9, "hydrogen_bonds_accepted": 1}, {"atoms": "Ge2–H14", "group": "H", "length_ang": 1.541, "bond_order": 0.91, "charge": -0.1}]}], "barrier": {"at_25_C_kJ_per_mol": {"ωB97M-V": 106.2, "PBE0-D3(BJ)": 93.6, "r²SCAN-D4": 66.7, "LC-ωPBE-D3(BJ)": 131.4, "ωB97M-V in C-PCM": 115.0}, "range_over_the_methods_kJ_per_mol": 64.7, "that_range_as_percent_of_ωB97M-V's_barrier": 61, "by_ωB97M-V_it_runs": "from the separate reactants to saddle 3", "its_parts_by_ωB97M-V_kJ_per_mol": {"energy_in_a_vacuum": 61.2, "the_continuum": -11.0, "zero_point_energy": 2.6, "thermal_enthalpy": 2.7, "minus_T_times_entropy": 50.8}, "the_same_rise_by_the_structures'_B3LYP-D4_kJ_per_mol": 82.0}, "rates": [{"celsius": 25, "barrier_by_ωB97M-V_kJ_per_mol": 106.2, "log10_of_the_rate_per_second_with_1_mol_per_L_of_etchant": {"ωB97M-V": -5.8, "PBE0-D3(BJ)": -3.6, "r²SCAN-D4": 1.1, "LC-ωPBE-D3(BJ)": -10.2, "ωB97M-V in C-PCM": -7.3}, "log10_of_the_dilute_rate_constant_from_the_separate_reactants_by_ωB97M-V_L_per_mol_s": -5.8}, {"celsius": 80, "barrier_by_ωB97M-V_kJ_per_mol": 116.1, "log10_of_the_rate_per_second_with_1_mol_per_L_of_etchant": {"ωB97M-V": -4.3, "PBE0-D3(BJ)": -2.4, "r²SCAN-D4": 1.3, "LC-ωPBE-D3(BJ)": -8.0, "ωB97M-V in C-PCM": -5.6}}], "net_reaction": {"about": "That bond's reaction with the neutral reagent, between separate molecules in the continuum with no explicit water, each at 1 mol/L but for water, which is pure. The path's own products may differ from these, as by taking up water. Against eight measured equilibria, ωB97M-V's net reactions are 28 kJ/mol (109%) too favourable for the four in which HF replaces a borate's OH, and 6 (47%) off on average for the rest.", "smiles": "CC(=O)OO + [OH][GeH]([GeH3])[GeH3] >> CC(=O)O + [OH][GeH]([GeH3])[O][GeH3]", "free_energy_at_25_C_kJ_per_mol": {"ωB97M-V": -371.0, "PBE0-D3(BJ)": -351.6, "r²SCAN-D4": -354.6, "LC-ωPBE-D3(BJ)": -370.7, "CCSD(T)": -374.3, "ωB97M-V in C-PCM": -363.6}, "energy_without_thermal_terms_by_ωB97M-V_kJ_per_mol": -377.9}, "other_saddles_or_held_points": {"about": "These are the structures' own B3LYP-D4 energies, with no thermal terms, above the reactants' complex. None is on the paths above.", "list": [{"between": ["intermediate 1", "a side reaction's product"], "is_a_saddle": true, "energy_kJ_per_mol": 57.9, "changing_bonds_ang": ["O–Ge 1.97", "O–H 1.53", "O–H 1.14", "O–H 1.30", "O–H 1.03"]}]}, "starts_in_the_search": 7027, "series": ["Ge(GeH₃)–GeH₃, with H or OH on the centre, in which what changes is the number of OH groups on the centre", "GeH(GeH₃)(OH)–GeH₃ with each etchant"], "structures_ang": {"the separate cluster": ["O 2.057 -0.289 0.924", "Ge 0.764 0.193 -0.300", "Ge -0.419 -1.825 -1.007", "Ge -0.672 1.883 0.724", "H 1.656 -0.690 1.712", "H 1.636 0.779 -1.431", "H -1.472 -1.474 -2.078", "H 0.562 -2.861 -1.594", "H -1.140 -2.458 0.201", "H -1.389 1.284 1.951", "H 0.155 3.101 1.184", "H -1.737 2.357 -0.285"], "the reactants' complex": ["O 1.638 -0.001 0.406", "Ge 0.624 1.049 1.554", "Ge -0.819 2.477 0.193", "Ge -0.463 -0.591 2.998", "O 0.374 -1.894 -0.813", "O -0.939 -1.739 -0.271", "C -1.770 -1.035 -1.070", "C -3.154 -1.026 -0.498", "O -1.421 -0.515 -2.112", "O 1.033 -0.109 -3.401", "O 3.241 -1.698 1.882", "O 2.571 1.385 -1.716", "H 2.039 0.540 -0.328", "H 1.675 1.890 2.320", "H -0.166 2.733 -1.180", "H -1.016 3.828 0.911", "H -2.196 1.826 -0.016", "H 0.211 -1.963 2.808", "H -0.319 -0.164 4.473", "H -1.960 -0.708 2.662", "H 0.884 -1.153 -0.328", "H -3.702 -0.162 -0.892", "H -3.660 -1.952 -0.815", "H -3.127 -1.004 0.599", "H 0.722 0.357 -4.192", "H 0.217 -0.327 -2.899", "H 2.577 -2.134 2.438", "H 2.712 -1.078 1.327", "H 2.176 2.268 -1.660", "H 2.017 0.903 -2.382"], "saddle 1": ["O 0.010 -1.430 -2.728", "Ge 0.355 -0.383 -1.129", "Ge -1.977 0.084 -0.573", "Ge 1.657 1.474 -2.021", "O 0.988 0.292 1.043", "O 0.537 1.585 1.473", "C 1.515 2.480 1.645", "C 0.959 3.821 2.031", "O 2.700 2.234 1.490", "O -0.455 -1.457 2.249", "O -0.778 -3.494 0.923", "O -1.193 -3.491 -1.582", "H -2.147 -3.426 -1.744", "H 1.108 -1.558 -0.481", "H -2.687 0.555 -1.864", "H -2.149 1.184 0.493", "H -2.710 -1.181 -0.080", "H 1.414 1.606 -3.541", "H 1.247 2.803 -1.356", "H 3.169 1.266 -1.792", "H -0.538 -0.948 -3.366", "H -0.113 3.774 2.260", "H 1.517 4.204 2.897", "H 1.120 4.513 1.188", "H -1.319 -1.059 2.440", "H 0.106 -0.722 1.796", "H 0.011 -4.046 1.058", "H -0.631 -2.541 1.461", "H -0.933 -3.415 -0.104", "H -0.780 -2.726 -2.089"], "intermediate 1": ["O -0.117 -1.665 -2.561", "Ge 0.392 -0.514 -1.073", "Ge -1.851 0.226 -0.436", "Ge 1.780 1.143 -2.198", "O 1.146 0.348 0.951", "O 0.554 1.622 1.245", "C 1.426 2.633 1.318", "C 0.718 3.939 1.541", "O 2.633 2.502 1.200", "O -0.011 -1.453 2.415", "O -1.575 -2.948 1.205", "O -1.258 -3.591 -1.198", "H -2.447 -2.519 1.251", "H 1.094 -1.691 -0.373", "H -2.078 1.682 -0.902", "H -2.122 0.170 1.079", "H -2.905 -0.654 -1.145", "H 3.278 0.930 -1.893", "H 1.586 1.066 -3.729", "H 1.398 2.567 -1.744", "H -0.708 -1.216 -3.184", "H -0.341 3.799 1.790", "H 1.229 4.492 2.343", "H 0.798 4.531 0.615", "H 0.437 -0.717 1.868", "H 0.709 -1.967 2.812", "H -1.384 -3.175 0.191", "H -0.861 -2.290 1.668", "H -0.682 -4.369 -1.270", "H -0.839 -2.881 -1.785"], "saddle 2": ["O -0.116 -1.664 -2.488", "Ge 0.411 -0.486 -0.994", "Ge -1.849 0.237 -0.392", "Ge 1.771 1.139 -2.198", "O 1.150 0.364 0.964", "O 0.562 1.643 1.241", "C 1.438 2.653 1.297", "C 0.735 3.963 1.510", "O 2.643 2.516 1.173", "O -0.030 -1.471 2.451", "O -1.591 -3.005 1.132", "O -1.242 -3.565 -1.209", "H -2.468 -2.590 1.198", "H 1.112 -1.681 -0.322", "H -2.078 1.694 -0.851", "H -2.141 0.168 1.120", "H -2.889 -0.644 -1.122", "H 3.277 0.929 -1.929", "H 1.535 1.024 -3.721", "H 1.405 2.575 -1.769", "H -0.714 -1.223 -3.111", "H -0.321 3.828 1.773", "H 1.256 4.527 2.296", "H 0.804 4.541 0.573", "H 0.419 -0.738 1.925", "H 0.688 -1.975 2.863", "H -1.382 -3.228 0.037", "H -0.920 -2.372 1.600", "H -0.660 -4.339 -1.272", "H -0.805 -2.818 -1.774"], "intermediate 2": ["O -0.101 -1.626 -2.735", "Ge 0.441 -0.264 -0.676", "Ge -1.967 0.082 -0.448", "Ge 1.646 1.196 -2.213", "O 1.056 0.414 1.066", "O 0.561 1.749 1.251", "C 1.545 2.665 1.382", "C 0.961 4.040 1.519", "O 2.726 2.389 1.368", "O -0.171 -1.301 2.831", "O -1.590 -3.066 1.261", "O -1.120 -3.738 -1.364", "H -2.489 -2.706 1.285", "H 1.040 -1.639 -0.346", "H -2.347 1.392 -1.170", "H -2.348 0.211 1.039", "H -2.760 -1.073 -1.083", "H 3.086 0.692 -2.429", "H 0.915 1.232 -3.568", "H 1.696 2.624 -1.637", "H -0.811 -1.236 -3.269", "H -0.115 4.012 1.731", "H 1.497 4.578 2.313", "H 1.128 4.571 0.568", "H 0.293 -0.638 2.264", "H 0.533 -1.739 3.332", "H -1.230 -3.475 -0.416", "H -1.052 -2.428 1.792", "H -0.518 -4.497 -1.347", "H -0.504 -2.423 -2.302"], "saddle 3": ["O -0.889 1.166 -2.082", "Ge 0.394 0.180 -0.636", "Ge 2.444 0.933 -1.718", "Ge -0.436 1.759 1.230", "O 0.807 -0.307 1.143", "O 1.763 -1.714 1.474", "C 1.032 -2.789 1.546", "C 1.847 -4.048 1.766", "O -0.197 -2.833 1.435", "O -0.301 3.803 -2.053", "O -2.492 -1.279 1.077", "O -3.212 0.279 -1.103", "H -1.819 0.959 -1.781", "H -0.283 -1.107 -1.128", "H 3.658 0.317 -0.998", "H 2.531 2.468 -1.628", "H 2.452 0.515 -3.200", "H 0.738 2.629 1.718", "H -1.198 1.166 2.426", "H -1.423 2.666 0.453", "H -0.769 2.153 -2.076", "H 1.378 -4.640 2.565", "H 2.892 -3.831 2.018", "H 1.812 -4.638 0.836", "H -0.558 4.124 -1.174", "H 0.670 3.784 -2.027", "H -1.615 -1.722 1.148", "H -2.509 -0.666 1.827", "H -2.924 -0.280 -0.339", "H -3.794 0.951 -0.716"], "the products' complex": ["O 1.938 -0.850 1.291", "Ge 0.222 -1.355 1.605", "Ge -0.667 0.158 3.286", "Ge -0.731 -1.999 -1.471", "O -0.679 -1.002 0.060", "O -0.683 2.275 -0.799", "C -1.815 2.150 -0.333", "C -2.802 3.279 -0.248", "O -2.272 1.009 0.142", "O 1.906 1.266 -0.488", "O 3.141 -2.434 -0.598", "O 2.699 -0.451 -2.454", "H 2.396 -1.482 0.679", "H 0.207 -2.886 1.779", "H -0.373 1.599 2.836", "H -2.183 -0.062 3.409", "H 0.019 -0.126 4.633", "H -2.186 -2.470 -1.616", "H 0.249 -3.165 -1.282", "H -0.318 -1.048 -2.603", "H -1.589 0.251 0.079", "H -3.737 2.992 -0.752", "H -2.390 4.188 -0.701", "H -3.044 3.464 0.810", "H 0.964 1.524 -0.575", "H 1.915 0.576 0.218", "H 2.528 -3.161 -0.787", "H 2.994 -1.785 -1.333", "H 1.919 -0.682 -2.981", "H 2.373 0.226 -1.805"]}, "run_times": ["search by a learned potential (OrbMol-v2) plus a model of solvation (30 atoms): 1,079 s on 32 vCPUs (AMD EPYC).", "convergence of saddles, with the descents to their ends, by B3LYP-D4 in C-PCM water, in PySCF, 3 runs (30 atoms): 1,605 to 1,842 s each on 16 vCPUs (AMD EPYC).", "relaxation of the lowest candidates by B3LYP-D4 in C-PCM water, in PySCF, 6 runs (30 atoms): 96 to 911 s each on 16 vCPUs (AMD EPYC, Intel Xeon).", "vibrations by B3LYP-D4 in C-PCM water, in PySCF, 7 runs (30 atoms): 860 to 1,198 s each on 32 vCPUs (AMD EPYC, Intel Xeon).", "search by a learned potential (OrbMol-v2) plus a model of solvation, 3 runs (12 to 18 atoms): 18 to 634 s each on 16 vCPUs (AMD EPYC).", "relaxation of the lowest candidates by B3LYP-D4 in C-PCM water, in PySCF, 5 runs (8 to 18 atoms): 30 to 292 s each on 4 vCPUs (AMD EPYC, Intel Xeon).", "vibrations by B3LYP-D4 in C-PCM water, in PySCF, 3 runs (12 to 18 atoms): 171 to 214 s each on 16 vCPUs (AMD EPYC, Intel Xeon).", "search by a learned potential (OrbMol-v2) plus a model of solvation, 2 runs (8 to 9 atoms): 22 to 279 s each on 4 vCPUs (AMD EPYC).", "vibrations by B3LYP-D4 in C-PCM water, in PySCF, 2 runs (8 to 9 atoms): 50 to 58 s each on 4 vCPUs (AMD EPYC).", "def2-TZVPD single points in PySCF, in four functionals in SMD water, and in ωB97M-V also in C-PCM and a vacuum, 7 runs (30 atoms): 865 to 1,239 s each on 8 vCPUs (AMD EPYC, Intel Xeon).", "def2-TZVPD single points in PySCF, in four functionals in SMD water, and in ωB97M-V also in C-PCM and a vacuum, 5 runs (8 to 18 atoms): 44 to 325 s each on 4 vCPUs (AMD EPYC)."]}